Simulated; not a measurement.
{"subject": "Segregation of B in place of Si, at charge -1, to the Σ5 (310)[001] symmetric tilt boundary of Si (diamond)", "series": ["Guests in place of Si at the Σ5 (310)[001] symmetric tilt boundary of Si (diamond), in which the guest or its charge changes", "B in place of Si, at charge -1, at the grain boundaries of Si (diamond), in which the boundary changes"], "method": "Plane-wave PAW r²SCAN, at a cutoff of 300 eV, with no spin–orbit coupling, zero-point energy or entropy. The periodic cell has 144 sites and one guest for every 0.94 nm² of the boundary, 10.2 Å from its images. Its size is fixed, and its second boundary is 15.6 Å away. The learned potential PET-MAD proposed forms at the boundary from 48 starts, and another from 90 more. r²SCAN relaxed 9 of those forms, mostly the likeliest to be lowest, and then 9 distortions of its lowest. The perfect crystal, in a cell of 216 sites, was searched likewise. Throughout, the perfect crystal included, the guest replaces one Si atom. It may prefer another sort of site, which isn't compared here. A guest beside a vacancy wasn't tried, and a large one may lie lower there. Relaxations ran to 0.015 eV/Å, looser than the program's default, on 6 k-points with a Gaussian smearing of 0.01 eV. Each energy is a single point, with a search for lower electronic states, extrapolated to no smearing. The other cells' meshes are about as dense. The other methods are such single points on r²SCAN's lowest structures, scaled to their own volume of Si: HSE06 (300 eV, lengths × 0.999), DD-PBE0 (300 eV, lengths × 1.0024) and PBEsol (300 eV, lengths × 0.9978). DD-PBE0 is the dielectric-dependent hybrid, with 8.5% of exact exchange, from r²SCAN's ε∞ of the crystal. The hybrids' search is the program's lighter one, without its test of stability. The cell's charge is fixed, on a uniform background. No energy or level is corrected for its images, whose effect only partly cancels between sites, and the boundary has no space charge of its own. Levels are one-electron energies, averaged over the k-points and counted from the perfect crystal's valence edge in the same method. Up to four near the gap are listed, if they lie in it or have a fifth of their weight near the guest. Neighbours are an element's atoms up to 1.25 times as far as its nearest. A segregation energy is a form's energy less that of the guest's lowest form in the perfect crystal, so a negative one means that the boundary binds it. For that, the perfect crystal's form was copied to places in the middle of a grain of the same cell and relaxed there, and their mean is the zero. The other methods take one copy, and are corrected by how far that lies from the mean in r²SCAN. Whether the guest would dissolve or precipitate isn't tested.", "known_errors": "In our tests on 11 cases in semiconductors, twice the area moved the lowest segregation energy by 0.02 eV on average (5% of the mean size, and at most 0.15 eV). Harder searches on other potentials found a form over 0.05 eV lower, in the bulk or at the boundary, in none of 20 random cases.", "lab_check": "Too few measurements could be compared to pass or fail our segregation energies in semiconductors. The mean error of r²SCAN was 0.62 eV for 3 enthalpies in polycrystalline Si (52% of their size, with all of ours too weakly bound). The median of three of our higher-energy boundaries stood for a polycrystal.", "clean_boundary": {"method": "r²SCAN", "crystal": "diamond", "sigma": 5, "disorientation_deg": 36.87, "energy_J_m2": 0.403, "excess_volume_A": 0.14, "work_of_separation_J_m2": 2.89, "roomiest_hole_radius_A": 2.53, "roomiest_hole_radius_in_the_bulk_A": 2.36, "repeat_in_coincidence_cells": 1, "found_by": "A search of 964 trials on interatomic potentials, ranked by the learned PET-MAD, varied the grains' slide, the boundary's number of atoms and its repeat, at the crystal's composition. r²SCAN relaxed the lowest candidates, and this is the lowest of those that ended soundly, or the simplest that ties with it."}, "gap_of_the_perfect_crystal_eV": {"r²SCAN": 0.77, "HSE06": 1.13, "DD-PBE0": 0.99, "PBEsol": 0.47}, "in_the_perfect_crystal": [{"form": "in place of Si", "r²SCAN": {"site_without_the_guest": {"neighbours": "4 Si at a mean 2.36 Å", "Voronoi_volume_A3": 20.2}, "guest_to_neighbours_A": {"Si": [2.08, 2.08, 2.08, 2.08]}, "guest_Voronoi_volume_A3": 14.9, "largest_move_of_the_host_A": 0.27, "guest_Bader_charge_e": -1.43, "levels": []}}], "in_a_grains_middle": [{"form": "in place of Si", "r²SCAN": {"site_without_the_guest": {"neighbours": "4 Si at a mean 2.35 Å", "Voronoi_volume_A3": 20.2}, "guest_to_neighbours_A": {"Si": [2.07, 2.08, 2.09, 2.09]}, "guest_Voronoi_volume_A3": 14.8, "largest_move_of_the_host_A": 0.28, "guest_Bader_charge_e": -1.45, "levels": [], "copies_from_their_mean_eV": [-0.01, -0.01, -0.01, 0.0, 0.0, 0.03]}, "HSE06": {"levels": []}}], "at_the_boundary": [{"form": "in place of Si, 2.7 Å from the plane (the tightest site)", "such_places_per_nm2": 4.27, "r²SCAN": {"site_without_the_guest": {"neighbours": "4 Si at a mean 2.33 Å", "Voronoi_volume_A3": 19.4}, "guest_to_neighbours_A": {"Si": [2.04, 2.05, 2.06, 2.08]}, "guest_Voronoi_volume_A3": 14.3, "largest_move_of_the_host_A": 0.3, "guest_Bader_charge_e": -1.71, "levels": [], "segregation_energy_eV": -0.19}, "HSE06": {"levels": []}}, {"form": "in place of Si, 3.5 Å from the plane", "such_places_per_nm2": 4.27, "r²SCAN": {"site_without_the_guest": {"neighbours": "4 Si at a mean 2.35 Å", "Voronoi_volume_A3": 20.1}, "guest_to_neighbours_A": {"Si": [2.05, 2.08, 2.08, 2.09]}, "guest_Voronoi_volume_A3": 14.7, "largest_move_of_the_host_A": 0.3, "guest_Bader_charge_e": -1.52, "levels": [], "segregation_energy_eV": -0.08}}, {"form": "in place of Si, 1.0 Å from the plane", "such_places_per_nm2": 4.27, "r²SCAN": {"site_without_the_guest": {"neighbours": "4 Si at a mean 2.35 Å", "Voronoi_volume_A3": 20.0}, "guest_to_neighbours_A": {"Si": [2.05, 2.07, 2.09, 2.11]}, "guest_Voronoi_volume_A3": 14.7, "largest_move_of_the_host_A": 0.3, "guest_Bader_charge_e": -1.47, "levels": [], "segregation_energy_eV": -0.01}}, {"form": "in place of Si, 1.9 Å from the plane", "such_places_per_nm2": 4.27, "r²SCAN": {"site_without_the_guest": {"neighbours": "4 Si at a mean 2.36 Å", "Voronoi_volume_A3": 20.6}, "guest_to_neighbours_A": {"Si": [2.05, 2.06, 2.1, 2.1]}, "guest_Voronoi_volume_A3": 15.2, "largest_move_of_the_host_A": 0.29, "guest_Bader_charge_e": -1.54, "levels": [], "segregation_energy_eV": 0.02}}, {"form": "in place of Si, 3.6 Å from the plane", "such_places_per_nm2": 4.27, "r²SCAN": {"site_without_the_guest": {"neighbours": "4 Si at a mean 2.36 Å", "Voronoi_volume_A3": 19.8}, "guest_to_neighbours_A": {"Si": [2.05, 2.07, 2.09, 2.11]}, "guest_Voronoi_volume_A3": 14.6, "largest_move_of_the_host_A": 0.3, "guest_Bader_charge_e": -1.46, "levels": [], "segregation_energy_eV": 0.02}}, {"form": "in place of Si, 1.7 Å from the plane", "such_places_per_nm2": 4.27, "r²SCAN": {"site_without_the_guest": {"neighbours": "4 Si at a mean 2.38 Å", "Voronoi_volume_A3": 21.2}, "guest_to_neighbours_A": {"Si": [2.09, 2.1, 2.1, 2.11]}, "guest_Voronoi_volume_A3": 15.6, "largest_move_of_the_host_A": 0.28, "guest_Bader_charge_e": -1.18, "levels": [], "segregation_energy_eV": 0.2}}, {"form": "in place of Si, 2.6 Å from the plane (the roomiest site)", "such_places_per_nm2": 4.27, "r²SCAN": {"site_without_the_guest": {"neighbours": "4 Si at a mean 2.38 Å", "Voronoi_volume_A3": 21.3}, "guest_to_neighbours_A": {"Si": [2.09, 2.1, 2.11, 2.11]}, "guest_Voronoi_volume_A3": 15.7, "largest_move_of_the_host_A": 0.29, "guest_Bader_charge_e": -1.16, "levels": [], "segregation_energy_eV": 0.22}}], "lowest_form": {"segregation_energy_eV": {"r²SCAN": -0.19, "HSE06": -0.2, "DD-PBE0": -0.19, "PBEsol": -0.17}, "agreement": "The methods agree on the sign. In r²SCAN, HSE06, DD-PBE0 and PBEsol the boundary binds the guest. They span 0.03 eV, or 15% of the largest."}, "structure": {"about": "The lowest form at the boundary, relaxed in r²SCAN, in Å, from the guest outwards. The boundary is normal to z.", "cell": [[5.444, 8.608, 0.0], [-5.444, 8.608, 0.0], [0.0, 0.0, 31.271]], "atoms": "B 0.00 0.00 0.00; Si -1.16 -1.54 -0.67; Si 1.19 -0.63 1.55; Si -1.13 1.55 0.74; Si 1.27 0.81 -1.44; Si 0.56 2.89 1.79; Si 2.33 1.32 2.31; Si -2.62 -0.83 -2.41; Si -2.62 -2.44 1.00; Si 0.09 1.71 -3.30; Si 2.71 -0.81 -2.43; Si 0.06 -3.41 -1.53; Si -2.56 2.64 -0.80; Si 2.72 -2.42 1.02; Si 0.16 -1.38 3.55; Si 2.77 2.62 -0.83; Si -3.01 1.32 2.27; Si -1.30 0.02 -4.17; Si 1.40 -2.56 -3.31; Si -4.00 0.92 -1.63; Si -1.26 3.48 -2.54; Si -4.08 -0.71 1.73; Si 4.10 -1.76 -0.78; Si 1.51 -4.28 0.17; Si -1.63 -2.96 3.09; Si 4.16 1.74 0.84; Si 1.50 4.36 0.17; Si -2.05 1.83 4.38; Si -0.64 3.62 3.66; Si -0.75 0.04 5.24; Si 0.05 -1.69 -5.05; Si 0.08 5.16 -1.57; Si 5.43 -0.01 -0.01; Si 1.99 -2.52 4.57; Si 3.38 1.82 4.38; Si -1.28 -5.11 -2.50; Si 1.45 2.60 -5.02; Si 4.12 0.04 -4.14; Si 0.59 -5.74 1.80; Si -0.62 -5.01 3.68; Si -3.44 -2.57 4.60; Si -2.65 0.87 -5.90; Si -2.65 -4.25 -4.20; Si 2.79 0.87 -5.90; Si -2.65 4.36 -4.21; Si -1.65 5.68 3.08; Si -2.11 -1.61 6.27; Si 0.73 -4.29 5.44; Si -1.30 -3.39 -5.94; Si 0.72 4.30 5.43; Si 1.41 -0.82 -6.80; Si 2.05 2.55 6.21; Si 1.44 6.07 -3.29; Si 4.69 0.04 5.27; Si 0.64 0.86 7.02; Si 3.32 -1.61 6.27; Si -3.39 2.56 6.20; Si 0.08 3.48 -6.74; Si 0.07 -6.84 -3.34; Si -0.71 -3.37 7.07; Si -1.27 1.75 -7.58; Si -4.05 -0.82 -6.79; Si 1.44 -5.99 -5.06; Si -1.29 5.23 -5.93; Si 0.17 7.20 3.62; Si 1.98 -0.81 8.00; Si 0.08 -5.12 -6.77; Si -2.69 -2.54 -7.66; Si 2.77 -2.54 -7.66; Si -4.80 0.87 7.02; Si 0.07 0.08 -8.56; Si 0.05 6.94 -5.02; Si -3.47 -0.81 7.99; Si -0.72 5.23 7.07; Si 4.18 1.75 -7.59; Si -2.06 3.47 7.92; Si -0.70 1.75 8.78; Si 0.63 -2.55 8.82; Si -1.34 -1.62 -9.37; Si 1.42 4.31 -8.50; Si 1.43 -4.29 -8.51; Si -2.06 -5.13 7.92; Si -2.08 0.06 9.68; Si -2.62 2.55 -9.31; Si 2.82 2.55 -9.31; Si -5.37 0.07 -8.56; Si 3.36 0.06 9.68; Si 4.10 -1.62 -9.37; Si 1.46 0.89 -10.32; Si -0.02 -3.36 -10.14; Si -0.73 -1.68 10.53; Si 0.63 6.06 8.82; Si 2.02 -4.28 9.64; Si 2.01 4.33 9.64; Si 0.66 2.62 10.53; Si -3.98 0.89 -10.32; Si -0.70 -6.85 8.78; Si -0.02 5.24 -10.14; Si -2.67 -0.90 -11.19; Si 2.77 -0.90 -11.19; Si -1.29 3.49 -11.00; Si 2.02 0.92 11.42; Si -3.43 0.92 11.42; Si -2.08 -3.43 11.38; Si 0.66 -5.99 10.53; Si -1.29 -5.12 -10.99; Si 0.55 2.34 -11.98; Si 1.34 -2.67 -11.90; Si 0.63 -0.81 12.24; Si -0.73 6.93 10.53; Si -2.08 5.18 11.38; Si -0.69 3.49 12.28; Si -4.81 -0.81 12.24; Si 2.35 3.89 -12.51; Si -0.70 -5.12 12.28; Si 1.34 5.93 -11.90; Si -1.64 -0.41 -13.28; Si -2.06 1.77 13.14; Si 1.98 -2.55 13.07; Si 0.55 -6.27 -11.98; Si 2.35 -4.72 -12.51; Si 3.39 1.77 13.14; Si -3.47 -2.55 13.07; Si 3.80 -0.41 -13.28; Si 0.17 -1.96 -13.81; Si -0.63 1.63 -13.88; Si -0.71 0.01 13.99; Si 0.64 -4.23 14.04; Si 0.64 4.38 14.04; Si 4.73 0.01 13.99; Si 2.01 -0.81 -14.79; Si -2.11 -1.75 14.79; Si -2.06 3.41 -14.59; Si -3.44 -0.81 -14.79; Si 2.05 2.69 14.86; Si 3.33 -1.75 14.79; Si 0.17 6.64 -13.80; Si -3.39 2.68 14.86; Si -0.63 -6.98 -13.88; Si -2.06 -5.20 -14.59; Si 0.73 0.94 15.63; Si -0.75 -3.41 -15.46; Si -0.75 5.20 -15.46; Si -4.72 0.94 15.63"}, "run_times": ["relaxations with the learned potential PET-MAD, which propose the guest's sites, 2 runs (144 to 216 atoms): 62 to 102 s each on 16 vCPUs (AMD EPYC, Intel Xeon).", "r²SCAN relaxation, 31 runs (144 to 216 atoms): 51 to 423 s each on 8 vCPUs (AMD EPYC, AMD EPYC 9755, Intel Xeon).", "drawing starts for a learned potential, 2 runs (144 to 216 atoms): 3 s each on 4 vCPUs (AMD EPYC).", "relaxations with a learned potential, and not DFT, 2 runs (144 to 216 atoms): 2 to 6 s each on one shared H100.", "r²SCAN single point, with a search for lower electronic states, in the DFT code, 16 runs (144 to 216 atoms): 207 to 874 s each on 8 vCPUs (AMD EPYC, Intel Xeon).", "r²SCAN band edges of the perfect crystal (2 atoms): 3 s on 16 vCPUs (AMD EPYC).", "HSE06 stresses of the perfect crystal, for its lattice, in the DFT code (2 atoms): 7 s on 16 vCPUs (AMD EPYC).", "HSE06 single point, with a search for lower electronic states, in the DFT code, 2 runs (144 atoms): 22 to 27 s each on one H100.", "HSE06 single point, with a search for lower electronic states, in the DFT code (144 atoms): 21 s on one H200.", "HSE06 band edges of the perfect crystal (2 atoms): 5 s on 16 vCPUs (AMD EPYC).", "r²SCAN electronic permittivity of the perfect crystal (2 atoms): 3 s on 16 vCPUs (AMD EPYC).", "DD-PBE0 stresses of the perfect crystal, for its lattice, in the DFT code (2 atoms): 12 s on 16 vCPUs (AMD EPYC).", "DD-PBE0 single point, with a search for lower electronic states, in the DFT code, 3 runs (144 atoms): 19 to 22 s each on one H100.", "DD-PBE0 band edges of the perfect crystal (2 atoms): 5 s on 16 vCPUs (AMD EPYC).", "PBEsol stresses of the perfect crystal, for its lattice, in the DFT code (2 atoms): 3 s on 16 vCPUs (AMD EPYC).", "PBEsol single point, with a search for lower electronic states, in the DFT code, 3 runs (144 atoms): 138 to 562 s each on 8 vCPUs (AMD EPYC, Intel Xeon).", "PBEsol band edges of the perfect crystal (2 atoms): 3 s on 16 vCPUs (AMD EPYC)."]}